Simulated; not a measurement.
{"formula": "Cu2Al2Te3Se", "space_group": "C2", "property": "Seebeck coefficient against doping and temperature", "of": {"carriers": "electrons"}, "method": {"name": "Boltzmann equation at a constant relaxation time, on r²SCAN's bands with spin–orbit coupling and without rVV10", "program": "The DFT code and BoltzTraP2 26.3.1"}, "notes": ["BoltzTraP2 interpolated the bands from 303 k-points that symmetry leaves distinct, and misses further points near the edges by about 2 meV.", "Each mass is that of one parabolic band with as many electrons and the same conductivity or Seebeck coefficient.", "The values without an axis are for grains of all orientations side by side. In so low a symmetry the axes are the conductivity's principal ones, which are found anew at each doping and temperature.", "While one sign of carrier conducts, the coefficient depends on how the relaxation time changes with energy, and not on its length. The second set of values has scattering in proportion to the density of states, which in doped crystals missed measurements by more, nearly always falling short, and sometimes had the wrong sign.", "Doping only moves the Fermi level in the static crystal's bands, which is crude at 10²¹ per cm³. Phonon drag and polarons are left out, and whether the crystal can be so doped or so heated isn't calculated.", "The remaining notes are on the crystal's structure and ground state.", "r²SCAN+rVV10 puts Cu's and Ag's filled d levels too high, so such a compound's gap is typically 0.6 to 1.1 eV too narrow, and can close."], "caution": "Some of these results are doubtful; see the notes after them.", "values": {"net_doping_per_cm3": [1e+18, 1e+19, 1e+20, 1e+21], "seebeck_coefficient_microvolt_per_K": {"300 K": [-280, -115, -68, null], "600 K": [-400, -222, -137, -80], "900 K": [-518, -332, -203, -112]}, "seebeck_coefficient_with_scattering_by_density_of_states_microvolt_per_K": {"300 K": [-223, -66, 9, null], "600 K": [-311, -127, -2, -3], "900 K": [-381, -190, -39, -1]}, "seebeck_coefficient_by_axis_microvolt_per_K": {"best conducting": {"300 K": [-281, -117, -68, null], "600 K": [-403, -225, -137, -82], "900 K": [-521, -335, -204, -115]}, "second": {"300 K": [-281, -117, -67, null], "600 K": [-402, -224, -134, -84], "900 K": [-519, -333, -202, -117]}, "third": {"300 K": [-276, -110, -68, null], "600 K": [-394, -216, -140, -71], "900 K": [-513, -328, -202, -100]}}, "conductivity_over_relaxation_time_1e18_per_ohm_m_s": {"300 K": [0.14, 1.2, 8.7, null], "600 K": [0.12, 1.1, 8.2, 56], "900 K": [0.092, 0.89, 7.4, 52]}, "conductivity_over_relaxation_time_by_axis_1e18_per_ohm_m_s": {"best conducting": {"300 K": [0.14, 1.3, 9.7, null], "600 K": [0.12, 1.2, 9.1, 62], "900 K": [0.1, 0.98, 8.2, 58]}, "second": {"300 K": [0.14, 1.3, 9.5, null], "600 K": [0.12, 1.1, 8.8, 58], "900 K": [0.098, 0.95, 7.9, 55]}, "third": {"300 K": [0.12, 1.1, 6.9, null], "600 K": [0.1, 0.93, 6.7, 48], "900 K": [0.079, 0.75, 6.1, 43]}}, "undoped_seebeck_coefficient_microvolt_per_K": {"900 K": -400}, "undoped_seebeck_coefficient_with_scattering_by_density_of_states_microvolt_per_K": {"900 K": -716}, "undoped_seebeck_coefficient_by_axis_microvolt_per_K": {"best conducting": {"900 K": -418}, "second": {"900 K": -446}, "third": {"900 K": -329}}, "undoped_conductivity_over_relaxation_time_1e18_per_ohm_m_s": {"900 K": 0.00098}, "undoped_conductivity_over_relaxation_time_by_axis_1e18_per_ohm_m_s": {"best conducting": {"900 K": 0.001}, "second": {"900 K": 0.001}, "third": {"900 K": 0.0009}}, "undoped_carriers_of_each_sign_per_cm3": {"900 K": 7800000000000000.0}, "fermi_level_above_the_conduction_band_bottom_eV": {"300 K": [-0.01, 0.08, 0.27, null], "600 K": [-0.1, 0.04, 0.23, 0.5], "900 K": [-0.23, -0.04, 0.18, 0.47]}, "conductivity_mass_in_electron_masses": {"300 K": [0.21, 0.23, 0.32, null], "600 K": [0.24, 0.26, 0.34, 0.5], "900 K": [0.3, 0.32, 0.38, 0.54]}, "seebeck_mass_in_electron_masses": {"300 K": [0.19, 0.2, 0.5, null], "600 K": [0.24, 0.27, 0.58, 1.4], "900 K": [0.4, 0.44, 0.71, 1.4]}, "highest_power_factor_over_relaxation_time_1e10_W_per_m_K2_s": {"300 K": 10, "600 K": 36, "900 K": 65}, "doping_at_that_power_factor_per_cm3": {"300 K": 7e+20, "600 K": 1e+21, "900 K": 1e+21}, "seebeck_coefficient_at_that_power_factor_microvolt_per_K": {"300 K": -49, "600 K": -80, "900 K": -112}, "with_a_coefficient_of_at_least_100_microvolt_per_K": {"highest_power_factor_over_relaxation_time_1e10_W_per_m_K2_s": {"300 K": 1.6, "600 K": 33}, "doping_at_that_power_factor_per_cm3": {"300 K": 8e+18, "600 K": 5e+20}, "seebeck_coefficient_at_that_power_factor_microvolt_per_K": {"300 K": -128, "600 K": -100}}, "gap_of_these_bands_eV": 1.35}, "structure": {"cell": {"a": 13.076, "b": 5.901, "c": 5.909, "beta": 116.39}, "sites": [["Cu", "4c", 0.1195, 0, 0.8569], ["Al", "4c", 0.1204, 0.474, 0.3827], ["Te", "2a", 0, 0.7421, 0], ["Te", "4c", 0.2498, 0.7359, 0.7594], ["Se", "2b", 0, 0.236, 0.5]], "relaxed_in": "r²SCAN+rVV10", "starting_structure": "a calculated one from the Open Quantum Materials Database"}, "ground_state": {"method": "r²SCAN+rVV10", "program": "dft", "energy_above_hull_meV_per_atom": 13, "magnetic_order": "none"}, "notes_on_the_results": {"notes": ["The bands have a gap of 1.35 eV, against a gap of 1.45 eV without spin–orbit coupling.", "Within 0.3 eV of their bottom, the conduction bands have minima at Γ (one valley) and at the zone-boundary point k = (0.5, 0.5, −0.5) (2 valleys, 0.22 eV higher). Here k is in the reciprocal axes of the conventional cell. Valleys with a barrier of under 15 meV between them count as one.", "The undoped values hang on the gap, and the coefficient above all on the assumption that electrons and holes have the same relaxation time. At 900 K they hold only for a perfect crystal, since a real one's defects can outnumber so few carriers. At 300 and 600 K the gap is too wide for the sums to give them.", "A null Seebeck coefficient at one doping is where the Fermi level would lie over 0.5 eV beyond the gap, which wasn't calculated.", "The highest power factor is sought among the dopings of 10¹⁷ to 10²¹ per cm³ that give the coefficient the carriers' own sign, and leave the Fermi level within 0.5 eV of the gap. At 600 and 900 K it is still rising at one of those limits. At 300 and 600 K its coefficient is under 100 μV/K in size, so the carriers' own conduction of heat would leave a poor thermoelectric."], "on_the_method": {"known_error": "In our only tests with gaps over 1 eV in r²SCAN, on three oxides and TiCoSb, whose gaps reach 2.2 eV, it fell short of all 14 measured coefficients, typically by a third."}}, "run_times": {"this_property": ["r²SCAN single point, 2 runs (8 atoms): 12 s (48 k-points) and 21 s (200 k-points) on 4 vCPUs (AMD EPYC).", "r²SCAN single point with band energies, 2 runs (8 atoms, 48 k-points): 11 s (bands at 20 k-points) and 24 s (bands at 106 k-points) on 4 vCPUs (AMD EPYC).", "r²SCAN+SOC single point with band energies, 4 runs (8 atoms, 48 k-points): from 13 s (bands at 5 k-points) to 56 s (bands at 171 k-points) on 16 vCPUs (AMD EPYC), summing to 2.2 min.", "BoltzTraP2, band interpolation and Boltzmann transport (8 atoms, 18 bands, 303 irreducible k-points): 23 s on 4 vCPUs (AMD EPYC).", "BoltzTraP2, band interpolation and search for valleys (8 atoms, 18 bands, 303 irreducible k-points): 15 s on 4 vCPUs (AMD EPYC).", "Together these used 42 vCPU-minutes."]}}